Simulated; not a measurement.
{"material": "amorphous SiO₂/largely crystalline HfO₂ with an oxide layer of 50% Ba and 50% Th", "family": "dipole layers between amorphous silica and largely crystalline hafnia", "design": {"dopant": "Ba", "codopant": "Th", "share": 50}, "added_cations_1e14_per_cm2": {"Ba": 3.63, "Th": 3.63}, "method": "Learned potentials made this structure. NEP89 quenched the two films, and PET-MAD relaxed them, and then, with every mass set to 25 u, melted the middle of the stack at 5000 K, held it at 3200 K for 4.5 ps, cooled it to 1400 K in 9 ps and then to 100 K, and relaxed it. r²SCAN at 500 eV (PAW, Γ point, dipole correction) then relaxed it for up to 12 steps, towards 0.12 eV/Å. Atoms tagged 0 stayed where the potentials put them, and those tagged 2 moved as one body. The undoped stacks' and crystalline oxides' values were calculated beforehand in the DFT code, with the same PAW files. A threshold shift is the vacuum step of a blank, which is the same stack with a layer of HfO₂, less this stack's.", "check_against_measurements": "This method missed its check: for six elements, differences between mean shifts were 0.32 V off, where 0.25 was allowed and predicting no change gives 0.44. That supports a large change's direction, and not its size. The other quantities are unchecked. No measured shift was compared for Ba. No measured shift was compared for Th.", "limits": "There is no silicon channel, gate metal or fixed charge, and the layer was put at the interface by hand. The potentials have no explicit long-range electrostatics. PET-MAD's energies favour large dipoles more than r²SCAN's do, so it probably exaggerates differences between layers. The slab's free faces can set its gap. The melt's height is fixed by an assumed volume for each oxide, which the added thickness mostly repeats.", "note": "This is one small glass. Its step scatters from glass to glass by 0.6 to 1.2 V, depending on the layer, so only the mean of many is a prediction. A state's shares are as the DFT code divides it among the atoms, and another division would give other shares.", "zero_of_the_shifts": "The blank only adds HfO₂ to HfO₂, which should shift nothing, yet its vacuum step lies 0.26 ± 0.05 V from that of the stack with no layer, for an unknown cause. So the zero of these shifts is unsure by about that much, and those from the blank were mostly more negative than the measured ones.", "threshold_shift_of_all_cells_V": {"mean": -1.018, "standard_error": 0.074, "cells": 128, "mean_from_the_stack_with_no_layer": -0.753}, "r2SCAN": {"vacuum_step_hafnia_less_silica_eV": -0.447, "slab_gap_eV": 4.094, "highest_filled_state_shares": {"Si": 0.02, "O": 0.93, "Hf": 0.0, "Th": 0.04, "Ba": 0.01}, "lowest_empty_state_shares": {"Si": 0.0, "O": 0.4, "Hf": 0.6, "Th": 0.0, "Ba": 0.0}, "threshold_shift_V": -0.972, "largest_force_left_eV_per_angstrom": 0.103, "dopants": {"Ba": {"effective_coordination_number": 5.8, "oxygen_bond_angstrom": 2.731, "share_of_its_oxygens_on_Si": 0.7, "share_of_its_oxygens_on_Hf": 0.25}, "Th": {"effective_coordination_number": 5.22, "oxygen_bond_angstrom": 2.301, "share_of_its_oxygens_on_Si": 0.59, "share_of_its_oxygens_on_Hf": 0.35}}, "Si_O_Si_bridges": 40, "oxygens_on_one_Si": 16, "O_O_bonds": 0}, "structure_from_the_learned_potentials": {"cell_angstrom": [10.5, 10.5, 30.0], "elements": "Si O O Si Si Si Si O O Si Si O Si O O O O O O Si O O Si O O O O Si O Si O Si O O O O O O Si O O O Si O Si O Si Si O Si O Si Si O O Si O O O O O O O Si O Si O O O O O O O O O Hf Hf Hf O O O Hf O Hf O Hf O Hf Hf Hf O O O Hf O O Hf Hf O O Hf Hf O O O Hf O O Hf O O Hf O O O O O Hf Hf O O Hf O O Hf O O Hf Hf O O O O O O O O O O O Hf O O O Th O Ba O O O O O O Th O O Ba Th Ba O Th O O Ba", "tags": "00011000001101010111011001100101111101110100111110001101111001001010101012121222221222212211211211212121112211121121212211221222211121121121112211111111111111111111", "positions_angstrom": [[0.76, 0.581, 6.051], [4.452, 4.374, 8.217], [8.65, 3.185, 6.94], [3.783, 3.153, 12.42], [10.243, 5.541, 10.197], [4.683, 7.5, 6.751], [5.706, 1.906, 6.144], [0.191, 9.733, 6.758], [2.17, 0.05, 5.399], [8.631, 1.666, 6.351], [7.779, 7.242, 10.851], [4.19, 7.559, 13.604], [9.533, 9.768, 7.901], [9.463, 0.411, 12.113], [4.379, 6.017, 6.138], [0.696, 4.732, 11.154], [1.183, 1.844, 6.977], [0.442, 6.926, 9.515], [8.707, 5.832, 13.856], [7.166, 4.017, 16.582], [5.341, 3.475, 5.879], [5.03, 9.847, 9.55], [7.922, 7.234, 13.607], [3.704, 10.429, 7.654], [3.813, 7.754, 8.107], [5.623, 9.75, 13.136], [8.957, 6.138, 10.956], [9.352, 4.511, 7.544], [2.787, 3.875, 6.24], [1.211, 6.638, 16.563], [4.206, 8.718, 5.76], [9.568, 5.28, 15.145], [10.413, 9.713, 9.268], [7.118, 7.613, 14.938], [10.397, 6.681, 15.54], [3.463, 1.002, 14.68], [7.197, 1.58, 5.601], [7.058, 6.952, 9.417], [3.626, 3.428, 9.345], [5.15, 2.429, 12.812], [8.646, 0.603, 7.594], [3.701, 3.909, 10.884], [1.56, 3.396, 7.188], [2.054, 3.38, 8.733], [3.912, 8.579, 9.584], [2.004, 6.753, 19.206], [9.402, 9.33, 12.019], [2.608, 0.609, 13.33], [4.375, 8.024, 11.051], [7.62, 7.162, 7.899], [9.89, 1.242, 5.358], [4.726, 0.668, 8.684], [4.454, 8.799, 12.581], [2.596, 1.911, 12.294], [8.622, 8.436, 7.896], [0.772, 8.481, 9.992], [6.99, 7.048, 12.256], [3.965, 1.83, 9.524], [3.259, 4.187, 13.517], [9.582, 4.357, 9.14], [0.354, 4.46, 6.909], [8.989, 8.469, 13.359], [4.675, 0.869, 5.424], [4.265, 4.461, 6.593], [7.176, 3.328, 18.114], [3.661, 10.243, 6.029], [8.364, 8.754, 10.854], [8.454, 5.859, 7.315], [2.314, 8.888, 9.753], [5.608, 1.663, 7.761], [8.524, 4.919, 16.358], [6.298, 7.531, 7.012], [2.043, 3.319, 18.982], [6.511, 1.533, 24.64], [7.527, 8.41, 20.357], [5.073, 1.532, 23.114], [5.897, 1.504, 18.715], [10.329, 5.027, 23.11], [6.185, 10.281, 22.827], [8.956, 5.026, 24.578], [3.66, 6.787, 22.634], [10.323, 1.531, 23.111], [1.986, 10.21, 18.868], [5.071, 8.533, 23.119], [3.658, 10.285, 22.631], [7.658, 10.28, 24.212], [8.918, 3.272, 22.626], [3.459, 6.765, 20.573], [7.661, 6.779, 24.212], [7.662, 3.276, 24.21], [7.253, 10.294, 18.657], [2.294, 8.575, 20.831], [3.7, 8.537, 24.592], [0.874, 5.002, 19.353], [7.554, 5.128, 20.116], [8.911, 6.782, 22.627], [3.377, 10.324, 20.541], [8.605, 10.368, 20.371], [1.259, 8.532, 24.639], [10.007, 5.042, 20.994], [2.408, 6.782, 24.216], [8.693, 3.268, 20.459], [6.194, 3.28, 22.818], [1.215, 1.586, 17.103], [2.201, 1.507, 20.678], [3.407, 3.224, 20.555], [0.945, 3.279, 22.819], [6.517, 5.028, 24.639], [0.844, 1.581, 19.101], [4.864, 6.762, 18.994], [9.934, 10.18, 18.914], [2.41, 3.279, 24.213], [0.083, 4.131, 14.721], [7.062, 3.01, 15.347], [0.938, 6.781, 22.826], [4.805, 8.523, 20.967], [0.936, 10.282, 22.825], [8.756, 6.798, 20.563], [2.406, 10.283, 24.216], [8.952, 8.531, 24.582], [5.255, 1.505, 16.882], [5.907, 8.691, 19.158], [3.701, 1.532, 24.588], [3.667, 3.278, 22.63], [5.846, 4.941, 19.033], [6.186, 6.782, 22.828], [1.265, 5.029, 24.639], [10.322, 8.532, 23.112], [5.078, 5.029, 23.115], [9.931, 6.857, 19.015], [4.729, 3.288, 18.99], [10.02, 8.551, 20.995], [8.908, 10.282, 22.625], [4.851, 5.017, 20.927], [4.758, 1.524, 20.93], [6.512, 8.531, 24.642], [9.969, 1.493, 20.903], [7.48, 1.688, 20.291], [1.259, 1.535, 24.64], [10.017, 3.277, 19.024], [0.867, 8.487, 19.369], [1.201, 0.31, 14.017], [3.705, 5.03, 24.584], [8.952, 1.526, 24.585], [5.775, 1.124, 14.658], [6.54, 7.976, 17.424], [2.668, 3.561, 16.11], [0.37, 8.633, 11.557], [10.202, 9.993, 16.002], [1.132, 8.114, 17.262], [1.003, 5.245, 17.349], [2.611, 6.445, 15.755], [3.972, 9.06, 16.259], [8.461, 9.017, 16.633], [3.116, 9.786, 12.532], [7.567, 0.08, 15.527], [9.577, 1.636, 14.663], [1.963, 10.158, 16.293], [1.833, 6.204, 13.097], [5.895, 5.078, 16.877], [4.916, 7.256, 15.757], [4.69, 10.295, 18.992], [2.317, 4.978, 20.862], [0.429, 2.133, 10.772]]}, "structure_after_r2SCAN": {"cell_angstrom": [10.5, 10.5, 30.0], "elements": "Si O O Si Si Si Si O O Si Si O Si O O O O O O Si O O Si O O O O Si O Si O Si O O O O O O Si O O O Si O Si O Si Si O Si O Si Si O O Si O O O O O O O Si O Si O O O O O O O O O Hf Hf Hf O O O Hf O Hf O Hf O Hf Hf Hf O O O Hf O O Hf Hf O O Hf Hf O O O Hf O O Hf O O Hf O O O O O Hf Hf O O Hf O O Hf O O Hf Hf O O O O O O O O O O O Hf O O O Th O Ba O O O O O O Th O O Ba Th Ba O Th O O Ba", "tags": "00011000001101010111011001100101111101110100111110001101111001001010101012121222221222212211211211212121112211121121212211221222211121121121112211111111111111111111", "positions_angstrom": [[0.76, 0.581, 6.051], [4.452, 4.374, 8.217], [8.65, 3.185, 6.94], [3.753, 3.056, 12.356], [10.232, 5.554, 10.17], [4.683, 7.5, 6.751], [5.706, 1.906, 6.144], [0.191, 9.733, 6.758], [2.17, 0.05, 5.399], [8.631, 1.666, 6.351], [7.718, 7.197, 10.792], [4.073, 7.448, 13.491], [9.533, 9.768, 7.901], [9.271, 0.317, 12.166], [4.379, 6.017, 6.138], [0.675, 4.728, 11.116], [1.183, 1.844, 6.977], [0.431, 6.935, 9.492], [8.524, 5.614, 13.67], [7.074, 3.807, 16.409], [5.341, 3.475, 5.879], [5.009, 9.84, 9.548], [7.799, 7.052, 13.481], [3.704, 10.429, 7.654], [3.813, 7.754, 8.107], [5.619, 9.565, 13.04], [8.934, 6.142, 10.906], [9.352, 4.511, 7.544], [2.787, 3.875, 6.24], [1.076, 6.394, 16.344], [4.206, 8.718, 5.76], [9.446, 5.047, 14.901], [10.391, 9.723, 9.272], [6.995, 7.398, 14.813], [10.299, 6.44, 15.276], [3.372, 0.864, 14.542], [7.197, 1.58, 5.601], [7.007, 6.903, 9.371], [3.614, 3.427, 9.342], [5.1, 2.279, 12.7], [8.646, 0.603, 7.594], [3.691, 3.908, 10.878], [1.56, 3.396, 7.188], [2.054, 3.38, 8.733], [3.883, 8.576, 9.559], [1.735, 6.523, 18.96], [9.298, 9.243, 12.012], [2.548, 0.518, 13.165], [4.361, 7.924, 10.965], [7.62, 7.162, 7.899], [9.89, 1.242, 5.358], [4.726, 0.668, 8.684], [4.413, 8.677, 12.485], [2.544, 1.844, 12.162], [8.622, 8.436, 7.896], [0.745, 8.487, 9.992], [6.867, 6.939, 12.137], [3.974, 1.836, 9.512], [3.234, 4.046, 13.495], [9.582, 4.357, 9.14], [0.354, 4.46, 6.909], [8.887, 8.277, 13.284], [4.675, 0.869, 5.424], [4.265, 4.461, 6.593], [7.039, 3.156, 17.959], [3.661, 10.243, 6.029], [8.286, 8.712, 10.806], [8.454, 5.859, 7.315], [2.286, 8.89, 9.74], [5.608, 1.663, 7.761], [8.441, 4.694, 16.165], [6.298, 7.531, 7.012], [1.817, 3.092, 18.714], [6.241, 1.316, 24.356], [7.273, 8.197, 20.136], [4.803, 1.315, 22.83], [5.656, 1.278, 18.546], [10.058, 4.81, 22.826], [5.915, 10.064, 22.543], [8.686, 4.809, 24.294], [3.389, 6.57, 22.35], [10.053, 1.315, 22.827], [1.739, 9.993, 18.596], [4.8, 8.316, 22.836], [3.387, 10.068, 22.348], [7.388, 10.064, 23.928], [8.647, 3.055, 22.342], [3.211, 6.546, 20.288], [7.391, 6.563, 23.928], [7.392, 3.06, 23.926], [6.996, 10.089, 18.475], [2.043, 8.358, 20.557], [3.43, 8.32, 24.308], [0.64, 4.757, 19.084], [7.3, 4.944, 19.891], [8.641, 6.565, 22.343], [3.119, 10.099, 20.259], [8.367, 10.152, 20.113], [0.989, 8.315, 24.355], [9.758, 4.837, 20.695], [2.138, 6.565, 23.932], [8.436, 3.069, 20.144], [5.924, 3.063, 22.535], [1.008, 1.376, 16.833], [1.964, 1.289, 20.405], [3.169, 3.015, 20.275], [0.674, 3.063, 22.535], [6.247, 4.811, 24.356], [0.613, 1.364, 18.828], [4.6, 6.542, 18.679], [9.672, 9.93, 18.619], [2.14, 3.063, 23.929], [-0.055, 3.911, 14.417], [7.011, 2.768, 15.198], [0.667, 6.565, 22.542], [4.552, 8.295, 20.684], [0.665, 10.066, 22.542], [8.51, 6.596, 20.278], [2.136, 10.066, 23.932], [8.682, 8.315, 24.298], [5.084, 1.365, 16.696], [5.683, 8.488, 18.912], [3.431, 1.315, 24.304], [3.396, 3.061, 22.346], [5.624, 4.748, 18.786], [5.916, 6.566, 22.544], [0.994, 4.812, 24.355], [10.052, 8.316, 22.828], [4.807, 4.812, 22.831], [9.644, 6.698, 18.692], [4.502, 3.106, 18.716], [9.781, 8.334, 20.72], [8.638, 10.066, 22.341], [4.601, 4.817, 20.652], [4.518, 1.315, 20.638], [6.242, 8.314, 24.358], [9.727, 1.273, 20.61], [7.239, 1.48, 20.074], [0.989, 1.318, 24.356], [9.792, 3.045, 18.734], [0.622, 8.271, 19.1], [1.118, 0.192, 13.778], [3.435, 4.814, 24.3], [8.681, 1.31, 24.301], [5.712, 0.907, 14.524], [6.441, 7.703, 17.266], [2.672, 3.312, 16.014], [0.297, 8.624, 11.544], [10.126, 9.696, 15.729], [0.963, 7.874, 17.018], [0.817, 4.997, 17.098], [2.514, 6.217, 15.612], [3.863, 8.854, 16.142], [8.404, 8.729, 16.461], [3.126, 9.722, 12.378], [7.459, -0.161, 15.465], [9.489, 1.46, 14.716], [1.838, 9.926, 16.064], [1.829, 6.074, 12.98], [5.768, 4.841, 16.628], [4.808, 7.04, 15.637], [4.442, 10.084, 18.73], [2.068, 4.751, 20.593], [0.207, 2.157, 10.949]]}, "run_times": ["melt and quench of 2 cells with the learned potential PET-MAD, 64 runs (164 atoms): 2,105 to 6,146 s each on 4 vCPUs (AMD EPYC, Intel Xeon).", "r²SCAN relaxation, 128 runs (164 atoms): 163 to 2,644 s each on 16 vCPUs (AMD EPYC, Intel Xeon).", "HSE06 single point, 4 runs (164 atoms): 470 to 730 s each on 16 vCPUs (AMD EPYC, Intel Xeon)."]}